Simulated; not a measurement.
{"formula": "Ga2TeS4", "space_group": "I4/m", "property": "Seebeck coefficient against doping and temperature", "of": {"carriers": "electrons"}, "method": {"name": "Boltzmann equation at a constant relaxation time, on HSE06's bands with spin–orbit coupling, as our own script fitted them to its levels and r²SCAN's", "program": "The DFT code and BoltzTraP2 26.3.1", "known_error": "In our only tests with gaps over 1 eV in r²SCAN, on three oxides and TiCoSb, whose gaps reach 2.2 eV, it fell short of all 14 measured coefficients, typically by a third."}, "notes": ["BoltzTraP2 interpolated the bands from 353 k-points that symmetry leaves distinct, and misses further points near the edges by about 1 meV.", "Each mass is that of one parabolic band with as many electrons and the same conductivity or Seebeck coefficient.", "The values without an axis are for grains of all orientations side by side.", "While one sign of carrier conducts, the coefficient depends on how the relaxation time changes with energy, and not on its length. The second set of values has scattering in proportion to the density of states, which in doped crystals missed measurements by more, nearly always falling short, and sometimes had the wrong sign.", "The highest power factor is sought among the dopings of 10¹⁷ to 10²¹ per cm³ that give the coefficient the carriers' own sign, and leave the Fermi level within 0.5 eV of the gap.", "Doping only moves the Fermi level in the static crystal's bands, which is crude at 10²¹ per cm³. Phonon drag and polarons are left out, and whether the crystal can be so doped or so heated isn't calculated.", "The remaining notes are on the crystal's structure and ground state.", "The gap in r²SCAN+rVV10 is typically 20 to 30% too narrow, by our tests."], "structure": {"cell": {"a": 7.246, "c": 6.138}, "sites": [["Ga", "4d", 0, 0.5, 0.25], ["Te", "2a", 0, 0, 0], ["S", "8h", 0.1662, 0.333, 0]], "relaxed_in": "r²SCAN+rVV10", "starting_structure": "a calculated one from the Alexandria database"}, "values": {"net_doping_per_cm3": [1e+18, 1e+19, 1e+20, 1e+21], "seebeck_coefficient_microvolt_per_K": {"300 K": [-549, -353, -179, -66], "600 K": [-667, -469, -277, -111], "900 K": [-723, -525, -329, -144]}, "seebeck_coefficient_with_scattering_by_density_of_states_microvolt_per_K": {"300 K": [-457, -264, -99, -25], "600 K": [-575, -378, -190, -47], "900 K": [-643, -445, -251, -80]}, "seebeck_coefficient_by_axis_microvolt_per_K": {"a": {"300 K": [-549, -354, -180, -67], "600 K": [-669, -471, -279, -115], "900 K": [-727, -528, -332, -149]}, "c": {"300 K": [-548, -353, -179, -60], "600 K": [-660, -462, -270, -98], "900 K": [-710, -512, -315, -127]}}, "conductivity_over_relaxation_time_1e18_per_ohm_m_s": {"300 K": [0.053, 0.52, 4.7, 33], "600 K": [0.038, 0.38, 3.6, 28], "900 K": [0.028, 0.28, 2.8, 22]}, "conductivity_over_relaxation_time_by_axis_1e18_per_ohm_m_s": {"a": {"300 K": [0.06, 0.59, 5.4, 38], "600 K": [0.044, 0.43, 4.2, 32], "900 K": [0.033, 0.33, 3.2, 27]}, "c": {"300 K": [0.038, 0.37, 3.4, 23], "600 K": [0.027, 0.26, 2.5, 18], "900 K": [0.019, 0.19, 1.8, 14]}}, "fermi_level_above_the_conduction_band_bottom_eV": {"300 K": [-0.1, -0.03, 0.04, 0.16], "600 K": [-0.27, -0.15, -0.02, 0.14], "900 K": [-0.47, -0.29, -0.11, 0.1]}, "conductivity_mass_in_electron_masses": {"300 K": [0.54, 0.54, 0.6, 0.86], "600 K": [0.74, 0.75, 0.78, 1.0], "900 K": [0.99, 0.99, 1.0, 1.3]}, "seebeck_mass_in_electron_masses": {"300 K": [1.5, 1.6, 1.7, 2.2], "600 K": [1.9, 1.9, 2.0, 2.0], "900 K": [2.0, 2.0, 2.0, 1.9]}, "highest_power_factor_over_relaxation_time_1e10_W_per_m_K2_s": {"300 K": 18, "600 K": 39, "900 K": 49}, "doping_at_that_power_factor_per_cm3": {"300 K": 4e+20, "600 K": 5e+20, "900 K": 6e+20}, "seebeck_coefficient_at_that_power_factor_microvolt_per_K": {"300 K": -105, "600 K": -160, "900 K": -180}, "gap_of_these_bands_eV": 2.6}, "ground_state": {"method": "r²SCAN+rVV10", "program": "dft", "energy_above_hull_meV_per_atom": 8, "magnetic_order": "none"}, "notes_on_the_results": {"notes": ["The bands are r²SCAN's, corrected by a fit to HSE06's own levels at 57 k-points. Near the edges the fit misses a point that is left out of it by about 4 meV, on average.", "The bands have a gap of 2.60 eV, against a gap of 2.05 eV in r²SCAN with spin–orbit coupling.", "Within 0.3 eV of their bottom, the conduction bands have minima at a point near k = (0.26, 0.17, 0) (4 valleys) and at the zone-boundary point k = (1, 0, 0) (one valley, 0.01 eV higher). Here k is in the reciprocal axes of the conventional cell. Valleys with a barrier of under 15 meV between them count as one."]}, "run_times": {"this_property": ["r²SCAN single point, 2 runs (7 atoms): 8 s (4×4×4 k-mesh) and 10 s (256 k-points) on 4 vCPUs (AMD EPYC).", "r²SCAN single point with band energies, 4 runs (7 atoms, 4×4×4 k-mesh): from 7 s (bands at 36 k-points) to 12 s (bands at 79 k-points) on 4 vCPUs (AMD EPYC), summing to 35 s.", "r²SCAN+SOC single point with band energies, 4 runs (7 atoms, 4×4×4 k-mesh): from 7 s (bands at 42 k-points) to 28 s (bands at 115 k-points) on 16 vCPUs (AMD EPYC), summing to 66 s.", "r²SCAN+SOC single point with band energies, 2 runs (7 atoms, 4×4×4 k-mesh): 13 s (bands at 9 k-points) and 13 s (bands at 14 k-points) on 4 vCPUs (AMD EPYC).", "Gaussian-process model of a hybrid's correction to the bands, 3 runs: 1 s each on 4 vCPUs (Intel Xeon), summing to 3 s.", "HSE06+SOC single point with band energies, 2 runs (7 atoms, 32 k-points, light settings): 50 s (bands at 20 k-points) and 60 s (bands at 28 k-points) on 16 vCPUs (AMD EPYC).", "BoltzTraP2, band interpolation and Boltzmann transport (7 atoms, 6 bands, 353 irreducible k-points): 4 s on 4 vCPUs (Intel Xeon).", "BoltzTraP2, band interpolation and search for valleys (7 atoms, 6 bands, 353 irreducible k-points): 3 s on 4 vCPUs (Intel Xeon).", "Together these used 53 vCPU-minutes."]}}